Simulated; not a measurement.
{"subject": "Diffusion of one Si adatom on Re(0001)", "series": ["Adatoms on Re(0001), in which the adatom changes", "Si adatoms on metals' close-packed faces, in which the substrate's metal changes"], "substrate": "The cell has Re₆₄ and one adatom, in 11.01 × 11.01 Å at 60°, and is 22.2 Å high. It was cut from the hcp crystal (a = 2.752 Å in r²SCAN+rVV10, and r²SCAN+rVV10's c/a of 1.618), with close-packed rows along x, and its lowest 32 atoms are held. The clean slab was relaxed in each semilocal method, also from one random shake, which found nothing lower by over 0.02 eV. No other reconstruction was tried, whatever the real face does.", "method": {"r²SCAN+rVV10": "Plane-wave PAW in the DFT code, with a cutoff of 450 eV (the middle of a smooth one), 3 × 3 k-points centred on Γ, Gaussian smearing of 0.15 eV extrapolated to zero, and a dipole correction. Sites and saddles were run without spin, unless a test of each found a lower magnetic state. Each site and saddle is converged to 0.03 eV/Å on DFT's own forces, and each saddle's DFT curvature along its path is negative or nearly zero, unless a doubt says otherwise. Forces had an SCF tolerance of 1e-6 eV an atom, which is looser than the default. Each energy had the default, and the program's search for lower electronic states.", "PBEsol": "Converged in the same way at its own lattice constant (-0.0%), with a cutoff of 420 eV. Its points began at r²SCAN+rVV10's, and it had no search of its own for other sites or paths.", "RPBE": "Converged in the same way at its own lattice constant (+1.2%), with a cutoff of 420 eV. Its points began at r²SCAN+rVV10's, and it had no search of its own for other sites or paths.", "search": "The learned potential PET-MAD-S v1.6.0, corrected to this case's 23 r²SCAN+rVV10 points, proposed the structures. From 6 unlike places it found 2 sites and traced 2 paths between sites, and 4 exchanges with one surface atom, of which DFT followed the lowest if it came within about 0.6 eV of the hops. Every energy here is DFT's, but which sites a saddle joins, and the stability of each point in other directions, rest on that corrected potential. An exchange that DFT didn't follow can still end far below the adatom's lowest site.", "left_out": "The energies have no zero-point or thermal part, and no spin–orbit coupling. The cell is neutral, and the surface has no defects but those named."}, "known_errors": ["Against 87 measured barriers on flat faces, mostly of metals, r²SCAN+rVV10's median error is 26% (0.08 eV), more often too high than too low, which misses our mark of 20%. Between cases that share an adatom or a substrate and differ by over 0.1 eV, it has the right order in 169 of 186 pairs, with a mean error of 47% of the mean difference. The measurements have errors too, and those of different laboratories sometimes differ severalfold. On the 67 that all three have, the median errors are 25% in r²SCAN+rVV10, 26% in PBEsol and 19% in RPBE.", "Against 26 measured adsorption energies of metal atoms, nearly all on metals, r²SCAN+rVV10's median error is 26% (0.53 eV; always guessing the measured median gives 15%), and it binds too strongly in 21. That misses our mark of 10%.", "A harder search from other starts, begun on another potential, was made for 24 random cases of this sort. It changed none of 31 barriers by over 0.03 eV, and 2 more had a value in only one of the searches. Rearranged structures are only met by chance, and it met one over 0.1 eV below the usual search's lowest in 1 of those cases. In one its lowest site was 1.6 eV (20%) higher.", "In 15 random cases on flat metals, two more layers with a finer k-mesh and more vacuum changed barriers by a mean of 0.01 eV (2% of their mean size) and at most 0.03 eV, and adsorption energies by a mean of 0.04 eV (1% or less of their mean size) and at most 0.14 eV. In 1 case the larger cell gave no barrier. In one more the two cells' lowest sites were unlike structures, 2.8 eV apart.", "In 11 random cases on flat metals, a wider cell changed barriers by a mean of 0.01 eV (3% of their mean size) and at most 0.07 eV, and adsorption energies by a mean of 0.04 eV (1% of their mean size) and at most 0.11 eV. In one more the two cells' lowest sites were unlike structures, 1.1 eV apart."], "meanings": "An adsorption energy is from the clean slab and the free atom, and is negative where the atom binds. A barrier for hopping is the highest saddle on the lowest route that was found from the adatom's lowest site to a copy of it, less that site's energy. A structure counts as rearranged, and not as a site, if an atom of the slab has left its place, or if the adatom lies over 2 Å below where it would touch the slab from above (by covalent radii).", "energies_eV": {"barrier for hopping, in the easiest direction": {"r²SCAN+rVV10": 0.257, "PBEsol": 0.223, "RPBE": 0.21}, "adsorption energy": {"r²SCAN+rVV10": -5.521, "PBEsol": -5.625, "RPBE": -4.788}}, "agreement_between_methods": ["The barrier for hopping spans 0.047 eV among these 3 methods, or 20% of their mean size.", "The adsorption energy spans 0.837 eV among these 3 methods, or 16% of their mean size.", "They agree on the sign of each energy that more than one of them gives."], "rates_per_second": {"about": "At 25, 100, 250 and 400 °C, for crossing one copy of that saddle from the site that its barrier counts from, by transition-state theory with no tunnelling or recrossing. Every method takes r²SCAN+rVV10's prefactors, which treat the adatom alone, on a held slab, as a quantum harmonic oscillator. The prefactors haven't been checked against measurements, and an error of 0.1 eV in a barrier changes a rate 49-fold at 25 °C and 5.6-fold at 400 °C.", "hopping, in the easiest direction": {"prefactor": "4.1e12, 4.1e12, 4.1e12, 4.1e12 (from vibrations of 5.7, 5.7 and 10.5 THz at the site, and 8.0 and 10.7 THz across the saddle)", "r²SCAN+rVV10": "1.8e8, 1.4e9, 1.4e10, 4.8e10", "PBEsol": "6.9e8, 3.9e9, 2.9e10, 8.7e10", "RPBE": "1.1e9, 5.9e9, 3.8e10, 1.1e11", "fastest_over_slowest": "6.2, 4.3, 2.8, 2.2"}}, "routes_in_r²SCAN+rVV10": {"barrier for hopping, in the easiest direction": "Routes of this height span the whole plane. On the corrected potential one of them has 2 moves, of 1.6 and 1.6 Å, and advances by (2.8, 0.0) Å."}, "sites_and_saddles_in_r²SCAN+rVV10": {"lowest site": {"place": "an fcc hollow (above no atom of the second layer)", "nearest_neighbours_A": "3 Re at 2.43", "height_over_the_clean_slab's_outermost_atom_A": 1.84, "most_displaced_atom_of_the_slab": "Re, by 0.12 Å", "adatom's_Bader_charge_e": 0.19, "adatom's_Hirshfeld_moment_muB": 0.0, "change_in_the_work_function_eV": -0.11, "atoms_around_the_adatom_A": "Si 0.00 0.00 0.00; Re 0.00 -1.67 -1.76; Re 1.45 0.84 -1.76; Re -1.45 0.84 -1.76; Re 2.74 -1.58 -1.87; Re -2.75 -1.58 -1.86; Re 0.00 3.17 -1.87"}, "saddle of the hop": {"energy_over_the_lowest_site_eV": 0.257, "place": "0.3 Å from a bridge", "nearest_neighbours_A": "2 Re at 2.36, 1 Re at 2.75", "height_over_the_clean_slab's_outermost_atom_A": 1.87, "most_displaced_atom_of_the_slab": "Re, by 0.13 Å", "adatom's_Bader_charge_e": 0.29, "adatom's_Hirshfeld_moment_muB": 0.0, "change_in_the_work_function_eV": -0.07, "adatom's_rough_share_of_the_motion_along_the_path": 0.96, "atoms_around_the_adatom_A": "Si 0.00 0.00 0.00; Re -0.46 1.46 -1.80; Re 1.04 -1.13 -1.80; Re -1.79 -1.03 -1.82; Re 2.34 1.35 -1.84; Re -0.39 -0.23 -3.88; Re -0.40 -3.41 -1.88; Re -3.15 1.36 -1.88"}, "other site 1": {"energy_over_the_lowest_site_eV": 0.221, "place": "an hcp hollow (above an atom of the second layer)", "nearest_neighbours_A": "3 Re at 2.43", "height_over_the_clean_slab's_outermost_atom_A": 1.84, "most_displaced_atom_of_the_slab": "Re, by 0.10 Å", "adatom's_Bader_charge_e": 0.2, "adatom's_Hirshfeld_moment_muB": 0.0, "change_in_the_work_function_eV": -0.06, "atoms_around_the_adatom_A": "Si 0.00 0.00 0.00; Re 1.44 -0.83 -1.77; Re -1.45 -0.83 -1.77; Re 0.00 1.67 -1.77; Re 0.00 -3.17 -1.84; Re 2.74 1.59 -1.84; Re -2.75 1.59 -1.84; Re 0.00 0.00 -3.84"}}, "clean_surface": {"work_function_eV": {"r²SCAN+rVV10": 5.11, "PBEsol": 5.07, "RPBE": 4.8}, "top_layer's_d_band_centre_from_the_Fermi_level_eV": {"r²SCAN+rVV10": {"Re": -0.39}}}, "free_atom": {"moment_muB": {"r²SCAN+rVV10": 2.0, "PBEsol": 2.0, "RPBE": 2.0}}, "run_times": ["r²SCAN+rVV10 relaxation of a bulk metal in the DFT code (2 atoms): 15 s on 8 vCPUs (AMD EPYC).", "r²SCAN+rVV10 relaxation of a clean slab (64 atoms): 492 s on 16 vCPUs (AMD EPYC).", "search for sites and paths on the learned potential PET-MAD-S v1.6.0 (65 atoms): 130 s on 8 vCPUs (AMD EPYC).", "r²SCAN+rVV10 single points that steer the search in the DFT code, 2 runs (65 atoms): 10 to 21 s each on one H100.", "search for sites and paths on the learned potential PET-MAD-S v1.6.0, corrected to the DFT points so far, 4 runs (65 atoms): 72 to 172 s each on 8 vCPUs (AMD EPYC, Intel Xeon).", "r²SCAN+rVV10 points that settle a minimum, and its search for lower states, in the DFT code, 2 runs (65 atoms): 37 to 89 s each on one H100.", "r²SCAN+rVV10 points that settle a saddle, and its search for lower states, in the DFT code (65 atoms): 55 s on one H100.", "r²SCAN+rVV10 single point of a clean slab, with the search for lower states, in the DFT code (64 atoms): 367 s on 16 vCPUs (AMD EPYC).", "r²SCAN+rVV10 states of a free atom in the DFT code (1 atoms): 172 s on 8 vCPUs (AMD EPYC).", "r²SCAN+rVV10 single points for the adatom's vibrations in the DFT code, 2 runs (65 atoms): 18 to 23 s each on one H100.", "PBEsol relaxation of a bulk metal in the DFT code (2 atoms): 9 s on 8 vCPUs (AMD EPYC).", "PBEsol relaxation of a clean slab, 2 runs (64 atoms): 19 to 189 s each on 16 vCPUs (AMD EPYC).", "PBEsol single point of a clean slab, with the search for lower states, in the DFT code (64 atoms): 184 s on 16 vCPUs (AMD EPYC).", "PBEsol states of a free atom in the DFT code (1 atoms): 39 s on 8 vCPUs (AMD EPYC).", "PBEsol points that settle a minimum, and its search for lower states, in the DFT code, 2 runs (65 atoms): 29 to 34 s each on one H100.", "PBEsol points that settle a saddle, and its search for lower states, in the DFT code (65 atoms): 39 s on one H100.", "RPBE relaxation of a bulk metal in the DFT code (2 atoms): 8 s on 8 vCPUs (AMD EPYC).", "RPBE relaxation of a clean slab, 2 runs (64 atoms): 14 to 177 s each on 16 vCPUs (AMD EPYC).", "RPBE single point of a clean slab, with the search for lower states, in the DFT code (64 atoms): 188 s on 16 vCPUs (AMD EPYC).", "RPBE states of a free atom in the DFT code (1 atoms): 31 s on 8 vCPUs (AMD EPYC).", "RPBE points that settle a minimum, and its search for lower states, in the DFT code, 2 runs (65 atoms): 33 to 40 s each on one H100.", "RPBE points that settle a saddle, and its search for lower states, in the DFT code (65 atoms): 38 s on one H100."]}